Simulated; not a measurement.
{"material": "Ca on BP(110)", "family": "semiconductors under one contact", "design": {"semiconductor": "BP", "face": "(110)", "contact": "Ca"}, "name": "Ca on BP(110)", "semiconductor": "BP", "semiconductor_face": "(110)", "contact": "Ca", "contact_structure": "fcc", "contact_space_group": "Fm-3m", "spin": "none, so any magnetic order is left out", "terminating_element": null, "segregated_element": null, "method": "Periodic cells of alternating semiconductor and contact, each with two interfaces and its own orientation of the contact, which takes the strain. The learned potential PET-MAD chose each cell's endings and arrangement. Our DFT code then relaxed all but the semiconductor's middle in r²SCAN (PAW, 480 eV). A barrier joins r²SCAN's Fermi level to the bulk's HSE06 band edges through the electrostatic potential in that middle, with spin–orbit coupling in the valence edge. It and the interface energy are means of the cell's two interfaces. The interface energy is against the bulk semiconductor and the strained contact, whose strain energy is the learned potential's, at the chemical potentials given, which are in the middle of any range that is left free, and against the pure element for any added atoms. That with no reservoir has each cell at the potentials that favour it least, of those that the two crystals allow. A relaxation has settled once its forces are under 0.12 eV/Å and the next step promises under 0.03 eV, or once they are under 0.35 eV/Å and two steps have gained under 0.03 eV.", "check_against_measurements": {"summary": "The calculated electron barriers were compared with 84 published values, for cleanly laid metals and a few silicides on 16 semiconductors, and their difference between two semiconductors under one contact was 0.42 eV off (root mean square), or 0.38 eV without two partly finished cases. Diamond, SiC, GaN and ZnO were then set aside, as their barriers had been 0.6 to 1.2 eV off in separate checks of changing the contact, and on the other eleven it was 0.30 eV off, against 0.58 eV for predicting none, with barriers that were 0.16 eV too low on average, and nearly 0.4 eV on ZnS, ZnTe and CdTe. The difference between two contacts on one III–V crystal was worse than predicting none, and so was that between two nitrides or other such compounds on Si or Ge. On Ge, counting a later comparison, six of the seven contacts that were calculated under 0.35 eV measure 0.49 to 0.60. The ordered alloys, InAs, GaSb, AlSb, AlP, BP, BAs, BeTe, CdSe, the polar faces of CdS, compound contacts on any of these but Si and Ge, hole barriers, interface energies and the effect of changing the face are unchecked.", "properties": {"electron barrier": {"bar": "missed, with an error in a change of 0.42 eV, against a bar of 0.40 and 1.50 for predicting no change, once two partly finished cases are counted", "least_change_taken_as_resolved": "0.45 eV"}}, "failed": {"a barrier's change between two contacts on one III–V crystal": "an error in a change of 0.22 eV, against a bar of 0.40 and 0.17 for predicting no change", "a barrier's change between two nitrides or other such compounds on Si or Ge": "an error in a change of 0.36 eV, against a bar of 0.40 and 0.26 for predicting no change"}}, "notes": ["every interface is clean and at 0 K; the search lets the outer 3 to 4 Å of each crystal mix, which for a reactive metal can take up most or all of the contact, as that may be only 11 Å thick", "the search is short and can miss the lowest arrangement, and the barriers have no image lowering or band bending", "the k-mesh is shifted to leave out the zone's centre, so states at a band's very edge aren't sampled; a negative barrier means that the Fermi level lies in the band, and its size is rough", "VASP supplied the band edges' small steps from the k-mesh to the true extrema, and the spin–orbit shift"], "caution": "Some of these results are doubtful; see the notes after them.", "electron_barrier_eV": 1.29, "hole_barrier_eV": 0.65, "hse06_band_gap_eV": 1.95, "interface_energy_J_per_m2": -1.67, "interface_energy_with_no_reservoir_J_per_m2": -1.04, "values_are": "means over the cells", "cells_without_a_result": 0, "barrier_standard_error_eV": 0.14, "barrier_standard_error_is": "from the 0.14 eV by which such a contact's cells usually scatter", "chemical_potentials_against_the_elements_eV": {"B": -0.48, "P": -0.48, "Ca": 0.0}, "cells": [{"contact_face": "(110)", "contact_strains_percent": [-0.3, -0.3], "area_angstrom2": 43.6, "formula": "B40Ca15P47", "electron_barrier_eV": 1.29, "hole_barrier_eV": 0.65, "interface_energy_J_per_m2": -1.67, "rough_electron_barriers_at_the_semiconductors_upper_and_lower_faces_from_the_field_in_its_middle_eV": [1.42, 1.17], "k_mesh": [6, 4, 1], "largest_force_eV_per_angstrom": 0.095, "relaxation_settled": true, "thickest_mixed_layer_angstrom": 4.1, "contact_atoms": 15, "contact_atoms_over_3.6_angstrom_from_the_semiconductors": 0, "structure_from_the_learned_potential": {"lattice_angstrom": [[3.205, 4.532, 0.0], [-6.409, 4.532, 0.0], [-0.292, -3.07, 36.386]], "species": ["Ca", "P", "Ca", "P", "Ca", "P", "Ca", "Ca", "B", "B", "P", "P", "B", "B", "P", "P", "P", "B", "B", "P", "B", "B", "P", "B", "P", "B", "P", "B", "P", "B", "P", "B", "P", "B", "P", "B", "P", "B", "P", "B", "P", "B", "P", "B", "P", "B", "P", "B", "P", "B", "P", "B", "P", "B", "P", "B", "P", "B", "P", "B", "P", "B", "P", "B", "P", "B", "P", "B", "P", "P", "P", "B", "B", "B", "P", "B", "B", "P", "P", "P", "B", "B", "P", "P", "B", "B", "P", "P", "P", "Ca", "Ca", "Ca", "P", "Ca", "P", "P", "Ca", "Ca", "Ca", "Ca", "Ca", "Ca"], "cartesian_positions_angstrom": [[-3.473, 5.008, -13.588], [2.536, 4.267, -13.517], [0.1, 2.489, -12.942], [-2.817, 2.476, -11.986], [-2.153, 7.874, -11.381], [-4.562, 6.063, -10.86], [1.719, 4.824, -10.648], [-1.845, 4.764, -10.506], [-3.103, 2.258, -10.035], [-4.769, 6.77, -8.921], [-0.055, 3.305, -8.9], [-3.138, 7.887, -8.8], [-1.457, 6.821, -8.765], [-1.768, 2.245, -8.771], [-3.219, 3.462, -8.539], [-4.839, 5.691, -7.25], [1.578, 5.591, -7.234], [-0.017, 4.453, -7.232], [-6.394, 4.506, -7.212], [-1.558, 5.663, -7.199], [-3.208, 4.671, -7.087], [-1.581, 6.82, -5.599], [-3.178, 3.392, -5.596], [1.579, 2.281, -5.625], [-3.205, 7.92, -5.604], [-1.601, 2.228, -5.626], [-0.027, 3.378, -5.597], [-3.205, 4.532, -4.006], [-1.602, 5.665, -4.006], [0.0, 0.0, -4.006], [-4.807, 5.665, -4.006], [0.0, 4.532, -4.006], [-1.602, 1.133, -4.006], [-1.602, 6.798, -2.403], [-3.205, 3.399, -2.403], [1.602, 2.266, -2.403], [-3.205, 7.931, -2.403], [-1.602, 2.266, -2.403], [0.0, 3.399, -2.403], [-3.205, 4.532, -0.801], [-1.602, 5.665, -0.801], [0.0, 0.0, -0.801], [-4.807, 5.665, -0.801], [0.0, 4.532, -0.801], [-1.602, 1.133, -0.801], [-1.602, 6.798, 0.801], [-3.205, 3.399, 0.801], [1.602, 2.266, 0.801], [-3.205, 7.931, 0.801], [-1.602, 2.266, 0.801], [0.0, 3.399, 0.801], [-3.205, 4.532, 2.403], [-1.602, 5.665, 2.403], [0.0, 0.0, 2.403], [-4.807, 5.665, 2.403], [0.0, 4.532, 2.403], [-1.602, 1.133, 2.403], [-1.602, 6.798, 4.006], [-3.205, 3.399, 4.006], [1.602, 2.266, 4.006], [-3.205, 7.931, 4.006], [-1.602, 2.266, 4.006], [0.0, 3.399, 4.006], [-3.184, 4.542, 5.591], [-1.589, 5.691, 5.625], [-0.004, 0.018, 5.623], [-4.79, 5.669, 5.615], [-0.007, 4.525, 5.611], [-1.623, 1.142, 5.62], [-3.182, 3.433, 7.198], [-0.017, 3.4, 7.214], [1.592, 2.283, 7.204], [-1.576, 6.809, 7.26], [-1.607, 2.246, 7.25], [-3.197, 7.939, 7.241], [-3.176, 4.586, 8.77], [0.01, 4.517, 8.813], [-4.804, 5.648, 8.813], [-1.561, 5.67, 8.865], [1.592, 5.643, 8.878], [3.192, 4.526, 8.884], [1.656, 2.477, 10.134], [-3.2, 3.519, 10.354], [-0.022, 3.312, 10.354], [-1.539, 6.852, 10.463], [-1.701, 2.267, 10.433], [-3.168, 7.97, 10.609], [1.026, 5.86, 12.202], [-1.159, 6.28, 12.326], [-3.429, 4.728, 12.906], [-0.408, 3.389, 13.009], [-3.515, 8.592, 13.808], [-5.107, 6.305, 14.463], [0.064, 6.224, 15.01], [-1.893, 4.161, 15.38], [-7.715, 4.8, 16.984], [-0.054, 2.761, 16.784], [-3.6, 5.676, 16.736], [-3.088, 1.487, 18.868], [-0.038, -0.58, 19.285], [-3.088, 4.91, 20.522], [0.059, 2.735, 21.79]]}, "structure_relaxed_in_r2scan": {"lattice_angstrom": [[3.205, 4.532, 0.0], [-6.409, 4.532, 0.0], [-0.326, -3.132, 36.406]], "species": ["Ca", "P", "Ca", "P", "Ca", "P", "Ca", "Ca", "B", "B", "P", "P", "B", "B", "P", "P", "P", "B", "B", "P", "B", "B", "P", "B", "P", "B", "P", "B", "P", "B", "P", "B", "P", "B", "P", "B", "P", "B", "P", "B", "P", "B", "P", "B", "P", "B", "P", "B", "P", "B", "P", "B", "P", "B", "P", "B", "P", "B", "P", "B", "P", "B", "P", "B", "P", "B", "P", "B", "P", "P", "P", "B", "B", "B", "P", "B", "B", "P", "P", "P", "B", "B", "P", "P", "B", "B", "P", "P", "P", "Ca", "Ca", "Ca", "P", "Ca", "P", "P", "Ca", "Ca", "Ca", "Ca", "Ca", "Ca"], "cartesian_positions_angstrom": [[-3.439, 5.162, -13.642], [2.499, 4.187, -13.497], [0.107, 2.445, -12.972], [-2.854, 2.456, -11.98], [-2.128, 7.946, -11.356], [-4.545, 6.111, -10.888], [1.694, 4.79, -10.652], [-1.883, 4.738, -10.518], [-3.16, 2.227, -10.007], [-4.764, 6.775, -8.929], [-0.055, 3.314, -8.904], [-3.149, 7.921, -8.809], [-1.476, 6.817, -8.796], [-1.775, 2.245, -8.779], [-3.229, 3.466, -8.541], [-4.831, 5.693, -7.253], [1.573, 5.601, -7.236], [-0.018, 4.453, -7.228], [-6.394, 4.519, -7.207], [-1.553, 5.67, -7.214], [-3.203, 4.667, -7.073], [-1.59, 6.811, -5.609], [-3.194, 3.403, -5.579], [1.595, 2.276, -5.624], [-3.202, 7.937, -5.607], [-1.607, 2.239, -5.622], [-0.011, 3.38, -5.609], [-3.205, 4.532, -4.006], [-1.602, 5.665, -4.006], [0.0, 0.0, -4.006], [-4.807, 5.665, -4.006], [0.0, 4.532, -4.006], [-1.602, 1.133, -4.006], [-1.602, 6.798, -2.403], [-3.205, 3.399, -2.403], [1.602, 2.266, -2.403], [-3.205, 7.931, -2.403], [-1.602, 2.266, -2.403], [0.0, 3.399, -2.403], [-3.205, 4.532, -0.801], [-1.602, 5.665, -0.801], [0.0, 0.0, -0.801], [-4.807, 5.665, -0.801], [0.0, 4.532, -0.801], [-1.602, 1.133, -0.801], [-1.602, 6.798, 0.801], [-3.205, 3.399, 0.801], [1.602, 2.266, 0.801], [-3.205, 7.931, 0.801], [-1.602, 2.266, 0.801], [0.0, 3.399, 0.801], [-3.205, 4.532, 2.403], [-1.602, 5.665, 2.403], [0.0, 0.0, 2.403], [-4.807, 5.665, 2.403], [0.0, 4.532, 2.403], [-1.602, 1.133, 2.403], [-1.602, 6.798, 4.006], [-3.205, 3.399, 4.006], [1.602, 2.266, 4.006], [-3.205, 7.931, 4.006], [-1.602, 2.266, 4.006], [0.0, 3.399, 4.006], [-3.2, 4.53, 5.597], [-1.601, 5.669, 5.619], [0.004, -0.005, 5.618], [-4.804, 5.662, 5.607], [-0.001, 4.531, 5.602], [-1.598, 1.125, 5.617], [-3.183, 3.407, 7.191], [-0.008, 3.394, 7.202], [1.6, 2.278, 7.202], [-1.586, 6.812, 7.232], [-1.599, 2.252, 7.227], [-3.197, 7.932, 7.237], [-3.158, 4.556, 8.745], [-0.012, 4.531, 8.788], [-4.777, 5.624, 8.806], [-1.58, 5.694, 8.857], [1.587, 5.637, 8.85], [3.197, 4.535, 8.853], [1.656, 2.47, 10.113], [-3.18, 3.523, 10.361], [-0.008, 3.338, 10.359], [-1.538, 6.883, 10.441], [-1.686, 2.246, 10.428], [-3.175, 7.98, 10.585], [1.02, 5.839, 12.206], [-1.148, 6.316, 12.33], [-3.465, 4.804, 12.857], [-0.477, 3.416, 12.978], [-3.536, 8.647, 13.829], [-5.111, 6.373, 14.398], [0.023, 6.232, 14.99], [-1.967, 4.193, 15.335], [-7.718, 4.802, 16.964], [-0.087, 2.806, 16.714], [-3.741, 5.616, 16.668], [-3.014, 1.482, 18.877], [-0.054, -0.539, 19.25], [-3.097, 4.972, 20.529], [0.081, 2.702, 21.741]]}}], "notes_on_the_results": {"notes": ["in cell 1 the two interfaces together are rich in the semiconductor's anions, as the search could choose among a face's endings and add atoms; a real contact with fewer to draw on could have another barrier", "in cell 1 none of the contact's atoms is clear of the semiconductor's, so the Fermi level is the reacted layer's, which needn't be a metal", "in its cell the two crystals have mixed, so the interface isn't abrupt: the barrier there is that of the mixed layer found, and not of the contact's own crystal and face, and the interface energy includes the heat of that reaction, as far as this thin cell and short search let it go", "the search could add or remove atoms at the chemical potentials given, as if from a reservoir, and the interface energy includes what that gained; had the two crystals been their only source, with pure elements left over, the same cells would give −1.04 J/m², or less if those elements reacted in turn"]}, "run_times": ["structure search with the learned potential PET-MAD (102 atoms): 572 s on 16 vCPUs (AMD EPYC).", "r²SCAN relaxation in our DFT code (102 atoms): 89 s on 16 vCPUs (Intel Xeon).", "r²SCAN single point in our DFT code (102 atoms): 379 s on 16 vCPUs (Intel Xeon)."]}